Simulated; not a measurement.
{"formula": "Ag3Au5", "space_group": "P-1", "property": "orbital make-up of the electronic states", "method": {"name": "r²SCAN, with Löwdin's projections of the states", "program": "our DFT code", "known_error": "In our tests on 61 crystals, our DFT code and VASP agreed within 0.05 eV on a centre and 1 point on a share nine times in ten, but another choice of orbitals often changes a share by 10 to 60% of itself, and typically moves a centre by 0.1 eV, or by 0.3 for an early metal's d and 0.7 for a metal's p."}, "notes": ["Our DFT code projects the states on free atoms' orbitals, made orthogonal by Löwdin's method, and our own script averages over energy, so counts and shares are approximate.", "A shell's centre is the mean energy of the middle 80% of its filled states, over all its element's atoms, and its marks are the means around their 10% and 90% points. Its count includes its share of the bonds, so a formally empty shell has one too.", "Energies are from the Fermi level, and states are counted down to −12 eV. A shell may have gaps between its marks, so its centre is a mean and needn't be a level. Weight in a distant band can pull a mark far out, and the centre too.", "Densities of states are of both spins, and are converged to about 5%, except beside narrow peaks and in dips. Those at the Fermi level are averaged over about 0.1 eV, so beside a steep edge they take in its tail.", "These states are calculated without spin–orbit coupling, which would split Au 5d."], "caution": "Some of these results are doubtful; see the notes after them.", "structure": {"cell": {"a": 5.623, "b": 6.944, "c": 7.666, "alpha": 76.11, "beta": 84.54, "gamma": 74.22}, "sites": [["Ag", "2i", 0.1354, 0.1158, 0.0726], ["Ag", "2i", 0.26, 0.9882, 0.448], ["Ag", "2i", 0.3625, 0.3867, 0.4269], ["Au", "2i", 0.0116, 0.2384, 0.696], ["Au", "2i", 0.1162, 0.6347, 0.6785], ["Au", "2i", 0.2405, 0.5105, 0.0526], ["Au", "2i", 0.3845, 0.867, 0.8201], ["Au", "2i", 0.4929, 0.2574, 0.8016]], "relaxed_in": "r²SCAN", "starting_structure": "a calculated one from the Alexandria database"}, "values": {"filled_shells": {"Ag 4d": {"electrons_per_atom": 9.9, "centre_eV": -4.59, "lower_mark_eV": -6.2, "upper_mark_eV": -2.9}, "Au 5d": {"electrons_per_atom": 9.8, "centre_eV": -4.25, "lower_mark_eV": -6.2, "upper_mark_eV": -2.5}}, "states_at_the_fermi_level_per_eV_per_atom": 0.26, "mean_states_per_eV_per_atom_in_ranges_from_the_fermi_level": {"−1.5 to 0 eV": 0.25, "−0.3 to 0 eV": 0.25, "0 to 0.3 eV": 0.27, "0 to 1.5 eV": 0.26}, "shares_at_the_fermi_level_percent": {"Au 5d": 18, "Ag 4d": 6, "the rest": 76}, "states_at_the_fermi_level_per_eV_per_atom_of_its_element": {"Ag 4d": 0.044, "Au 5d": 0.073}}, "ground_state": {"method": "r²SCAN", "program": "our DFT code", "energy_above_hull_meV_per_atom": 13, "magnetic_order": "none"}, "notes_on_the_results": {"notes": ["Within 1.5 eV of the Fermi level the density of states, per eV and atom and averaged over about 0.1 eV, is highest (0.27) at +0.30 eV. Within 1.5 eV of the Fermi level it is lowest (0.23) at −1.25 eV.", "The rest of the states lies in shells that aren't named, such as most elements' outer s, or in no orbital, as between the atoms. At the Fermi level it is so large that the named shells are a poor description. Most metals' empty p shells aren't projected on, so their neighbours' counts and shares take in part of that weight.", "The remaining notes are on the crystal's structure and ground state.", "Another structure of this formula, one from Alexandria in space group Cmmm, lies 12 meV per atom below the crystal."]}, "run_times": {"this_property": ["Our DFT code, r²SCAN single point with density of states (16 atoms, 210 k-points, 1,080-point k-mesh for the density of states): 3.8 min on 16 vCPUs (Intel Xeon)."]}}